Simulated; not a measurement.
{"property": "migration barrier of a dopant or an impurity", "host": "NiSi", "host_structure": "orthorhombic", "guest": "Ru", "defect": "Ru on a site of Ni, paired with a vacancy of Ni", "definition": "The highest point of the lowest path that was found on which the guest can travel without end in at least one direction, counted from the defect's lowest form (a form is a relaxed local minimum). As for diffusion in equilibrium, the path needn't pass through that form, though a guest that starts there has to get out of it first. Only paths on which the vacancy stays within 4.3 Å of the guest's site count, so the path has any way that the vacancy needs round the guest as well as their exchange. At most one host atom may be on a site of another element, and it has to stay near the guest. It leaves out the energy to form the vacancy.", "method": "Plane-wave PAW DFT in our DFT code, on the host's r²SCAN lattice, with the supercell fixed and all atoms free. Forms were relaxed from many starts and joined by climbing-image elastic bands, in r²SCAN at 420 eV, in 96 sites with 2×2×2 k-points. In all it took 26 relaxations and 34 bands in r²SCAN. r²SCAN's barrier is from single points on the deciding structures, at 520 eV with 4×4×4 k-points. It has no spin polarisation. There is no zero-point, thermal, spin–orbit or added dispersion term.", "known_errors": "r²SCAN missed 10 measured activation energies of solutes in Cu and Al by 0.23 eV on average (at worst 0.56 too low). No other host was checked. The search can miss a lower form or path. A second one, with other random starts and twice the effort, moved 3 of 97 barriers by over 0.1 eV. VASP, on the same structures, came within 0.02 eV of 18 r²SCAN barriers of closed-shell defects in hosts with a gap, on average, and 0.11 at worst.", "migration_barrier_eV": {"r2SCAN": 2.96}, "r2SCAN_barrier_is_for_travel": "along [1 0 0]", "highest_hop_in_which_the_guest_moves": {"top_over_the_lowest_form_eV": {"r2SCAN": 2.96}, "top_over_its_own_lower_end_in_r2SCAN_as_relaxed_eV": 2.79}, "directions": {"about": "These are r²SCAN's as relaxed, and those by extent count from form A. Directions and planes are in the conventional cell, and stand for their equivalents, which together may span more dimensions than one path does. All but the lowest had a lighter search, and so are upper bounds.", "r2SCAN_barriers_by_extent_of_travel_eV": {"along [1 0 0]": 2.9, "in all three dimensions": 2.96}}, "path": {"about": "Structures and energies here are r²SCAN's as relaxed, before the final single points, and energies count from form A. A letter stands for all of a form's copies by symmetry, and a hop may be taken either way. Up to five of the lowest forms are listed, with those on the path. Other atoms than those named may lie well off their sites.", "forms": {"A": {"r2SCAN_energy_eV": 0.0, "is": "Ru on a site of Ni, with a site of Ni empty 3.4 Å from its own. Nearest to the guest are 6 Si at 2.32 to 2.44 Å and 4 Ni at 2.67 to 2.78 Å."}, "B": {"r2SCAN_energy_eV": 0.08, "is": "Ru on a site of Ni, with a site of Ni empty 4.1 Å from its own. Nearest to the guest are 6 Si at 2.31 to 2.42 Å and 4 Ni at 2.68 to 2.77 Å."}, "C": {"r2SCAN_energy_eV": 0.08, "is": "Ru on a site of Ni, with a site of Ni empty 4.1 Å from its own. Nearest to the guest are 6 Si at 2.31 to 2.45 Å and 4 Ni at 2.68 to 2.75 Å."}, "D": {"r2SCAN_energy_eV": 0.09, "is": "Ru on a site of Ni, with a site of Ni empty 4.2 Å from its own. Nearest to the guest are 6 Si at 2.34 to 2.42 Å and 4 Ni at 2.68 to 2.75 Å."}, "E": {"r2SCAN_energy_eV": 0.09, "is": "Ru on a site of Ni, with a site of Ni empty 4.2 Å from its own. Nearest to the guest are 6 Si at 2.32 to 2.44 Å and 4 Ni at 2.66 to 2.82 Å."}, "F": {"r2SCAN_energy_eV": 0.11, "is": "Ru on a site of Ni, with a site of Ni empty 4.3 Å from its own. Nearest to the guest are 6 Si at 2.32 to 2.42 Å and 4 Ni at 2.68 to 2.76 Å."}, "G": {"r2SCAN_energy_eV": 0.11, "is": "Ru on a site of Ni, with a site of Ni empty 2.6 Å from its own. Nearest to the guest are 6 Si at 2.33 to 2.39 Å and 3 Ni at 2.69 to 2.74 Å."}, "H": {"r2SCAN_energy_eV": 0.12, "is": "Ru on a site of Ni, with a site of Ni empty 3.9 Å from its own. Nearest to the guest are 6 Si at 2.32 to 2.45 Å and 4 Ni at 2.66 to 2.81 Å."}, "I": {"r2SCAN_energy_eV": 0.21, "is": "Ru on a site of Ni, with a site of Ni empty 2.6 Å from its own. Nearest to the guest are 6 Si at 2.28 to 2.42 Å and 3 Ni at 2.70 to 2.75 Å."}}, "hops": [{"hop": 1, "between": ["A", "F"], "largest_moves": "Ni by 2.7 Å", "r2SCAN_energies_along_it_eV": [0.0, 0.19, 1.18, 2.24, 2.56, 2.38, 1.96, 1.02, 0.27, 0.11]}, {"hop": 2, "between": ["E", "F"], "largest_moves": "Ni by 2.8 Å", "r2SCAN_energies_along_it_eV": [0.09, 0.29, 1.03, 2.04, 2.28, 1.84, 1.11, 0.34, 0.12]}, {"hop": 3, "between": ["I", "E"], "largest_moves": "Ni by 2.8 Å", "r2SCAN_energies_along_it_eV": [0.21, 0.48, 1.28, 2.16, 2.34, 1.88, 1.13, 0.34, 0.09]}, {"hop": 4, "between": ["G", "I"], "largest_moves": "Ru by 2.7 Å", "r2SCAN_energies_along_it_eV": [0.11, 0.6, 2.26, 2.78, 2.9, 2.76, 2.41, 1.87, 0.96, 0.41, 0.22], "is_the_highest": true}, {"hop": 5, "between": ["G", "B"], "largest_moves": "Ni by 2.8 Å", "r2SCAN_energies_along_it_eV": [0.11, 0.35, 1.07, 1.79, 1.95, 1.59, 1.0, 0.31, 0.08]}, {"hop": 6, "between": ["H", "B"], "largest_moves": "Ni by 2.7 Å", "r2SCAN_energies_along_it_eV": [0.12, 0.61, 1.9, 2.53, 2.3, 1.59, 0.9, 0.22, 0.08]}, {"hop": 7, "between": ["H", "E"], "largest_moves": "Ni by 2.7 Å", "r2SCAN_energies_along_it_eV": [0.12, 0.32, 1.1, 2.11, 2.72, 2.17, 1.16, 0.33, 0.09]}], "a_sequence_of_hops_that_repeats": [1, 2, 3, 4, 5, 6, 7, 2, 1], "at_the_highest_saddle": "Nearest to the guest are 5 Si at 2.27 to 2.51 Å and 1 Ni at 2.68 Å."}, "r2SCAN_as_relaxed_by_sites_in_the_supercell_eV": {"96": 2.9}, "structures": {"about": "The cells are the host's r²SCAN ones. The atoms are those within 4.5 Å of the guest, in Å from it, as r²SCAN relaxed them. The saddle needn't lie beside the lowest form.", "space_group": "Pnma (62)", "conventional_cell_ang": [[5.101, 0.0, 0.0], [0.0, 3.352, 0.0], [0.0, 0.0, 5.566]], "supercell_ang": [[0.0, 0.0, -11.131], [0.0, -10.057, -5.566], [-10.202, 0.0, -5.566]], "lowest_form": ["Ru 0.00 0.00 0.00", "Si -1.70 0.04 -1.57", "Si -0.93 -1.75 1.24", "Si -0.95 1.74 1.28", "Si 1.59 -1.67 -0.58", "Si 0.87 0.06 2.23", "Si 1.62 1.72 -0.62", "Ni -2.59 0.05 0.66", "Ni 2.61 0.06 0.68", "Ni -0.06 -1.64 -2.19", "Ni -0.07 1.76 -2.16", "Ni 0.01 3.40 -0.02", "Si 0.88 0.07 -3.39", "Si 3.44 0.05 -1.53", "Ni -0.06 -1.66 3.47", "Si -3.49 -1.64 -0.61", "Si -1.55 -3.29 -1.44", "Ni -0.08 1.77 3.49", "Si -3.49 1.74 -0.61", "Si 0.89 -3.31 2.12", "Ni 2.48 -1.62 2.78", "Ni 2.48 -1.62 -2.80", "Si -1.66 3.42 -1.55", "Ni 2.48 1.73 2.79", "Ni 2.49 1.73 -2.81", "Si 0.89 3.40 2.18", "Ni -2.61 -1.65 2.77", "Ni -2.61 -1.66 -2.80", "Ni -2.62 1.74 2.79", "Ni -2.62 1.74 -2.81", "Ni -2.56 -3.30 0.67", "Ni 2.59 -3.29 0.67", "Ni -2.53 3.41 0.66", "Ni 2.56 3.39 0.66", "Si -1.65 0.04 4.00"], "highest_saddle": ["Ru 0.00 0.00 0.00", "Si 0.16 -0.55 2.19", "Si -2.03 1.03 0.14", "Si 0.65 1.24 -1.85", "Si 0.42 -1.94 -1.49", "Si -1.68 -1.86 0.20", "Ni 1.54 1.29 1.78", "Ni -1.10 1.29 2.41", "Si -0.10 2.84 1.10", "Ni -1.00 2.74 -1.08", "Ni 1.59 2.77 -0.41", "Ni 1.51 -2.31 1.75", "Si 3.15 1.14 0.17", "Si 2.43 -0.52 -2.54", "Ni -1.07 -2.37 2.47", "Si -2.54 -0.54 -2.54", "Ni -3.58 -0.59 -0.41", "Ni -1.09 1.22 -3.28", "Si 3.15 -2.18 0.15", "Si 2.50 -0.52 2.96", "Si -2.67 -0.52 2.97", "Ni -0.99 -3.77 -1.07", "Si -0.14 -3.90 1.08", "Ni -1.07 -2.23 -3.24", "Ni 1.55 -3.77 -0.42", "Ni -3.62 1.13 1.72", "Si 0.63 1.25 3.97", "Ni 4.12 -0.52 -1.07", "Ni 1.51 1.16 -3.90", "Si -0.12 -0.52 -4.44", "Ni -3.53 -2.18 1.69"]}, "warnings_in_any_run_including_those_set_aside": {"cutoff_below_recommended": "The cutoff of 420 eV is below the recommended 500 eV.", "neb_end_point": "The last end point is at least 1.607 eV higher than another geometry on the same side of the energy maximum, so the barrier from this end point is underestimated."}, "run_times": ["a stretch of the search, which is many r²SCAN relaxations and elastic bands, in our DFT code, 3 runs (95 atoms): 3,473 to 6,335 s each on 16 vCPUs (AMD EPYC).", "r²SCAN single point, at the higher cutoff and on the finer mesh, in our DFT code, 6 runs (95 atoms): 173 to 200 s each on 16 vCPUs (AMD EPYC)."]}